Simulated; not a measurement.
{"title": "Infrared bands before and after a step. Ge₂H₆(g) → GeH₃* + GeH₃*, at neighbouring atoms of two dimers in one row (bare Ge and bare Ge) on otherwise H-covered Si(001)-2×1", "sort": "dissociative adsorption", "process": "epitaxy on Si from the vapour, or its doping, pretreatment or contamination", "equation": "Ge₂H₆(g) → GeH₃* + GeH₃*", "surface": "H-covered Si(001)-2×1: rows of dimers, eight to a cell. Each dangling bond bears H, except at the reacting site. The site is neighbouring atoms of two dimers in one row (Ge and Ge), which are bare. What it costs to uncover a site isn't counted. In the equation, * marks a group on the surface.", "molecules": ["digermane"], "series": [{"series": "dissociative adsorption, as the reaction changes (crystal: Si; face: (001)-2×1; cover of the other sites: H; at neighbouring atoms of two dimers in one row (bare Ge and bare Ge))", "what_changes": "the reaction", "here": "Ge₂H₆(g) → GeH₃* + GeH₃*"}, {"series": "dissociative adsorption, as the site's atoms change (reaction: Ge₂H₆(g) → GeH₃* + GeH₃*; crystal: Si; face: (001)-2×1; cover of the other sites: H; site: neighbouring atoms of two dimers in one row)", "what_changes": "the site's atoms", "here": "at neighbouring atoms of two dimers in one row (bare Ge and bare Ge)"}, {"series": "dissociative adsorption, as the site changes (reaction: Ge₂H₆(g) → GeH₃* + GeH₃*; crystal: Si; face: (001)-2×1; cover of the other sites: H; site's atoms: Ge and Ge)", "what_changes": "the site", "here": "at neighbouring atoms of two dimers in one row (bare Ge and bare Ge)"}], "method": {"structures": "The slab has 7 atomic layers, and was built at the bulk's r²SCAN+rVV10 lattice constants. Its lowest two layers are held, as is the underside's ending of H. The top's reconstruction and cover were chosen, and weren't tested against others. A learned potential (or in a few steps a rule) proposed the step's product, and r²SCAN+rVV10 in our DFT code relaxed it and the surface before the step. Lower forms may exist. The periodic cell is 15.37 by 15.37 Å at 90°, with about 10 Å of vacuum along z. For this record each method relaxed all but the 64 held atoms again, in that same cell, by our quasi-Newton optimiser on VASP's forces, to 0.015 eV/Å unless a doubt says otherwise.", "dft": "Plane-wave PAW DFT in VASP 6.6.1, with a cutoff of 520 eV, the single k-point (0.25, 0.25), Gaussian smearing of 0.02 eV, a dipole correction, and no spin unless a note says so. A value is r²SCAN+rVV10's unless it names another method.", "vibrations": "Each method's force constants are from central differences of its forces, at ±0.03 Å, or ±0.015 Å for an H on C, N, O, F or another H. Only the atoms whose positions are listed move: the added and the reacting groups, some other groups whose bond to H the step stretches, shortens or turns, and some of the atoms that hold them. The others are held in place, and atoms that a translation of the slab relates share their constants.", "bands": "A band gathers nearby modes with one assignment, and gives their summed intensity and their mean wavenumber, weighted by the intensities of r²SCAN+rVV10's modes. Another method's modes, and those with every moving H replaced by D, are matched by overlap, and left out where that is poor. Modes under 300 cm⁻¹ aren't given, nor the slab's own, nor most that are dark because like groups move out of phase. A band's coupling is the kinetic energy that the held neighbours would have as free masses, as a share of its own. It's stated from 4%, where the band is less sure, and the band is left out from 8%, or from 30% for a ligand's own motion. Some that are given still lie among the slab's own phonons, and would mix with them.", "assignments": "Our code makes the assignments, by each bond's share of the potential energy and the bends' kinetic energies. Shares are rough for bends, and for bonds in a ring or a bridge, so a name with a share under half is unsure too. “On” lists a group's bonded neighbours, and a dash says nothing of a bond's order. Symmetric and antisymmetric compare a bridge's bonds to like atoms, and otherwise the like bonds of the atom that is named first. A force constant is the Cartesian one between the bond's two atoms, along the bond, and not a valence one.", "intensities": "An intensity is the usual double-harmonic one, per mole of cells, for only the named directions of the field. The normal one is from the slope of the whole cell's dipole, so it includes the slab's screening, and is that for a field in the vacuum. That slope is found from the forces in fields of ±0.1 V/Å. The in-plane one sums both directions, from PBEsol's Born charges by perturbation theory, with no dipole correction. These are rough on so few k-points, and what their sum misses zero by is taken off the slab's own heavy atoms. ", "anharmonicity": "“With anharmonicity” is an estimate for stretches of H, which takes each bond as a Morse oscillator whose exponent is from DFT's forces at ±0.06 Å, with one exponent for all of a carbon's H. It's rough for hydrogen-bonded groups."}, "known_errors": ["Against 31 measured bands of groups on semiconductors, r²SCAN+rVV10's wavenumbers (with anharmonicity for stretches of H, and otherwise harmonic) are a median 0.6% off, or 12 cm⁻¹, with 12 too high. 30 are within 6%, and the worst is 7% off. Of 23 differences of 20 cm⁻¹ or more between like bands, 23 have the right sign, and their median error is 30%. That passed our marks, which were a median of 2.5%, nine in ten within 6%, four signs in five, and differences to 50%.", "Intensities weren't checked on surfaces. In 21 measured bands of 8 small gases, r²SCAN+rVV10's are a median 18% off, and lie between 0.7 and 1.6 times the measured ones, which are themselves unsure by 10 to 20%.", "On 10 structures, letting one more shell of atoms move moved the bands above 1200 cm⁻¹ by a median of under 0.1% (at most 0.9%), and moved or split the lower ones by a median 0.7% (at most 7.4%). The former's intensities of over 10 km/mol changed by a median of under 1% (at most 87%).", "On 10 structures, a cutoff of 800 eV with finer grids (or on a metal a finer k-mesh and semicore shells) moved the bands above 1200 cm⁻¹ by a median 0.4% (at most 0.9%), and moved or split the lower ones by a median 0.2% (at most 2.1%). The former's intensities of over 10 km/mol changed by a median 3% (at most 25%).", "Wavenumbers are unscaled, and are for this one structure at rest, with its periodic images moving in phase. Overtones, Fermi resonances, line widths, temperature, other conformers and sites, and coupling to groups that are held are all left out."], "after_the_step": {"moving_atoms": "Ge₄H₆", "modes_given": "16 of 30", "bands": [{"assignment": "antisymmetric Ge–H stretch of GeH₃ on Ge", "at": "Ge159 Ge160", "modes": 4, "harmonic_per_cm": {"r²SCAN+rVV10": 2141, "rev-vdW-DF2": 2063, "PBEsol": 2081}, "range_per_cm": [2134, 2150], "by_field_per_cm": {"normal": 2149, "in_plane": 2140}, "with_anharmonicity_per_cm": 2063, "harmonic_with_D_per_cm": 1526, "normal_intensity_km_per_mol": {"r²SCAN+rVV10": 27, "rev-vdW-DF2": 25, "PBEsol": 18}, "in_plane_intensity_km_per_mol": {"PBEsol": 570}, "bond_Å": {"r²SCAN+rVV10": 1.529, "rev-vdW-DF2": 1.542, "PBEsol": 1.537}, "force_constant_eV_per_Å2": 15.7}, {"assignment": "symmetric Ge–H stretch of GeH₃ on Ge", "at": "Ge159 Ge160", "modes": 2, "harmonic_per_cm": {"r²SCAN+rVV10": 2120, "rev-vdW-DF2": 2036, "PBEsol": 2056}, "range_per_cm": [2117, 2124], "with_anharmonicity_per_cm": 2041, "harmonic_with_D_per_cm": 1503, "normal_intensity_km_per_mol": {"r²SCAN+rVV10": 55, "rev-vdW-DF2": 53, "PBEsol": 50}, "in_plane_intensity_km_per_mol": {"PBEsol": 87}, "bond_Å": {"r²SCAN+rVV10": 1.53, "rev-vdW-DF2": 1.542, "PBEsol": 1.537}, "force_constant_eV_per_Å2": 15.7}, {"assignment": "antisymmetric deformation of GeH₃ on Ge", "at": "Ge159 Ge160", "modes": 4, "harmonic_per_cm": {"r²SCAN+rVV10": 873, "rev-vdW-DF2": 844, "PBEsol": 837}, "range_per_cm": [867, 882], "harmonic_with_D_per_cm": 621, "normal_intensity_km_per_mol": {"r²SCAN+rVV10": 4.5, "rev-vdW-DF2": 4.6, "PBEsol": 3.9}, "in_plane_intensity_km_per_mol": {"PBEsol": 220}}, {"assignment": "umbrella of GeH₃ on Ge", "at": "Ge159 Ge160", "modes": 2, "harmonic_per_cm": {"r²SCAN+rVV10": 778, "rev-vdW-DF2": 751, "PBEsol": 740}, "range_per_cm": [758, 778], "harmonic_with_D_per_cm": 558, "normal_intensity_km_per_mol": {"r²SCAN+rVV10": 180, "rev-vdW-DF2": 180, "PBEsol": 160}, "in_plane_intensity_km_per_mol": {"PBEsol": 260}}, {"assignment": "rock of GeH₃ on Ge", "at": "Ge159 Ge160", "modes": 4, "harmonic_per_cm": {"r²SCAN+rVV10": 459, "rev-vdW-DF2": 442, "PBEsol": 440}, "range_per_cm": [452, 469], "harmonic_with_D_per_cm": 336, "normal_intensity_km_per_mol": {"r²SCAN+rVV10": 1.9, "rev-vdW-DF2": 1.8, "PBEsol": 1.5}, "in_plane_intensity_km_per_mol": {"PBEsol": 11}}], "agreement": "rev-vdW-DF2's wavenumbers lie a mean 3.6% below r²SCAN+rVV10's, and it agrees on the order of 2 of 2 pairs of bands 20 to 200 cm⁻¹ apart. PBEsol's wavenumbers lie a mean 3.8% below r²SCAN+rVV10's, and it agrees on the order of 2 of 2 pairs of bands 20 to 200 cm⁻¹ apart.", "positions_Å": "Ge11 8.39 7.67 13.78; Ge15 8.38 11.55 13.77; Ge159 7.67 7.53 16.08; Ge160 7.29 11.63 15.94; H161 8.27 11.47 17.09; H162 6.56 12.97 16.08; H163 6.24 10.51 16.01; H164 8.28 8.67 16.90; H165 6.15 7.59 16.20; H166 8.17 6.21 16.65"}, "difference_spectrum": {"about": "r²SCAN+rVV10's harmonic spectrum of the moving groups alone, after the step less before, for a field along the normal, with Gaussian lines 20 cm⁻¹ wide at half height. These are its largest peaks above 950 cm⁻¹ that come from the bands given, each as the km/mol of one line of the same height. A band that only shifts makes a loss beside a gain, though one of the two can be too low or too weak to be listed. Gases aren't included. Nor are any groups that were held, whose intensities can change by as much or more, as an adsorbate screens or turns them.", "peaks": [{"per_cm": 2148, "gain": 26, "mostly": "antisymmetric Ge–H stretch of GeH₃ on Ge"}, {"per_cm": 2121, "gain": 52, "mostly": "symmetric Ge–H stretch of GeH₃ on Ge"}]}, "notes": ["No bands were calculated before the step, where the reacting site has only bare atoms."], "run_times": ["r²SCAN+rVV10 relaxation in VASP, after a rough warm-up in PBEsol (166 atoms): 3,653 s on 32 vCPUs (AMD EPYC).", "r²SCAN+rVV10 force constants and dipole derivatives by finite differences in VASP, after a rough warm-up in PBEsol, 3 runs (166 atoms): 12,556 to 14,347 s each on 32 vCPUs (AMD EPYC, Intel Xeon).", "r²SCAN+rVV10 forces in two fields along the normal in VASP, after a rough warm-up in PBEsol (166 atoms): 1,463 s on 32 vCPUs (AMD EPYC).", "rev-vdW-DF2 relaxation in VASP, after a rough warm-up in PBEsol (166 atoms): 1,369 s on 16 vCPUs (AMD EPYC).", "rev-vdW-DF2 force constants and dipole derivatives by finite differences in VASP, after a rough warm-up in PBEsol, 2 runs (166 atoms): 13,196 to 17,674 s each on 16 vCPUs (AMD EPYC).", "rev-vdW-DF2 forces in two fields along the normal in VASP, after a rough warm-up in PBEsol (166 atoms): 2,006 s on 16 vCPUs (AMD EPYC).", "PBEsol relaxation in VASP, after a rough warm-up in PBEsol (166 atoms): 725 s on 16 vCPUs (Intel Xeon).", "PBEsol force constants and dipole derivatives by finite differences in VASP, after a rough warm-up in PBEsol, 2 runs (166 atoms): 7,711 to 8,985 s each on 16 vCPUs (AMD EPYC, Intel Xeon).", "PBEsol Born charges by perturbation theory in VASP, after a rough warm-up in PBEsol (166 atoms): 4,154 s on 16 vCPUs (AMD EPYC).", "PBEsol forces in two fields along the normal in VASP, after a rough warm-up in PBEsol (166 atoms): 886 s on 16 vCPUs (AMD EPYC)."]}